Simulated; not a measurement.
{"formula": "Na2YbMoO4(PO4)", "space_group": "Ibca", "property": "orbital make-up of the electronic states", "method": {"name": "r²SCAN, with Löwdin's projections of the states", "program": "our DFT code", "known_error": "In our tests on 61 crystals, our DFT code and VASP agreed within 0.05 eV on a centre and 1 point on a share nine times in ten, but another choice of orbitals often changes a share by 10 to 60% of itself, and typically moves a centre by 0.1 eV, or by 0.3 for an early metal's d and 0.7 for a metal's p."}, "notes": ["Our DFT code projects the states on free atoms' orbitals, made orthogonal by Löwdin's method, and our own script averages over energy, so counts and shares are approximate.", "A shell's centre is the mean energy of the middle 80% of its filled states, over all its element's atoms, and its marks are the means around their 10% and 90% points. Its count includes its share of the bonds, so a formally empty shell has one too.", "What a shell has below the lowest energy that is counted, as in the 2s bands of N, O and F, is left out, so its count can be short.", "Energies are from the valence-band top, and states are counted down to −12 eV. A shell may have gaps between its marks, so its centre is a mean and needn't be a level. Weight in a distant band can pull a mark far out, and the centre too.", "The shares of the highest filled and the lowest empty state are means over any states that are degenerate with them. Those within 0.3 eV can differ, since a flatter band nearby can outweigh that state.", "The rest of the states lies in shells that aren't named, such as most elements' outer s, or in no orbital, as between the atoms. Most metals' empty p shells aren't projected on, so their neighbours' counts and shares take in part of that weight.", "The d shell of Yb is wide enough to take in part of the neighbours' states, so its weight in the filled states can be too high.", "These states are calculated without spin–orbit coupling, which would split Yb 4f.", "The remaining notes are on the crystal's structure and ground state.", "r²SCAN binds trivalent Yb too weakly, by about 0.6 eV for each Yb atom beyond its usual error, and divalent YbCl₂ by 0.4, in our tests against measurement. It also puts Yb's filled 4f levels too high, which narrows the gap of a compound of divalent Yb or closes it.", "Beside the open 4f shell of trivalent Ce, Eu or Yb, the gap in r²SCAN usually opens at the 4f levels, and was 4 to 8 times too narrow in our tests on five oxides.", "With spin–orbit coupling a gap in r²SCAN is usually too narrow, so it needn't be nearer the real one than the gap without.", "r²SCAN can choose the wrong magnetic order, or give one to a crystal that really has none."], "caution": "The crystal's structure or ground state is in some doubt; see the notes after the results.", "structure": {"cell": {"a": 6.806, "b": 12.002, "c": 17.918}, "sites": [["Na", "16f", 0.0085, 0.0577, 0.1535], ["Yb", "8d", 0.25, 0.3217, 0], ["Mo", "8e", 0, 0.25, 0.3231], ["P", "8d", 0.25, 0.0686, 0], ["O", "16f", 0.0422, 0.1302, 0.7694], ["O", "16f", 0.0737, 0.1487, 0.0079], ["O", "16f", 0.2116, 0.2256, 0.3797], ["O", "16f", 0.2375, 0.0078, 0.5684]], "relaxed_in": "r²SCAN", "starting_structure": "a calculated one from the Materials Project"}, "values": {"filled_shells": {"Yb 5d": {"electrons_per_atom": 1.2, "centre_eV": -3.44, "lower_mark_eV": -6.0, "upper_mark_eV": -1.2}, "Yb 4f": {"electrons_per_atom": 13.0, "centre_eV": -1.21, "lower_mark_eV": -2.3, "upper_mark_eV": -0.2}, "Mo 4d": {"electrons_per_atom": 3.4, "centre_eV": -3.7, "lower_mark_eV": -4.2, "upper_mark_eV": -3.0}, "P 3p": {"electrons_per_atom": 1.0, "centre_eV": -5.11, "lower_mark_eV": -5.7, "upper_mark_eV": -3.4}, "O 2p": {"electrons_per_atom": 4.9, "centre_eV": -2.31, "lower_mark_eV": -5.0, "upper_mark_eV": -0.6}}, "shares_within_0.3_eV_of_the_valence_band_top_percent": {"Yb 4f": 82, "O 2p": 17, "the rest": 1}, "shares_within_0.3_eV_of_the_conduction_band_bottom_percent": {"Yb 4f": 93, "O 2p": 5, "the rest": 1}, "shares_of_the_highest_filled_state_percent": {"Yb 4f": 68, "O 2p": 31, "the rest": 1}, "shares_of_the_lowest_empty_state_percent": {"Yb 4f": 94, "O 2p": 5, "the rest": 1}, "other_spins_edge_below_the_valence_band_top_eV": 0.35, "other_spins_edge_above_the_conduction_band_bottom_eV": 3.14, "top_and_bottom_have_opposite_spins": false}, "ground_state": {"method": "r²SCAN", "program": "our DFT code", "energy_above_hull_meV_per_atom": 14, "magnetic_order": "ferromagnetic", "kind_of_order_is_decided_in_this_method": false}, "notes_on_the_results": {"notes": ["The remaining notes are on the crystal's structure and ground state.", "The magnetic order is undecided, since the lowest states are too close to rank with confidence.", "The ground state's band edges weren't searched for again with spin–orbit coupling, so its gap with that may be too wide."]}, "run_times": {"this_property": ["Our DFT code, r²SCAN single point with density of states (52 atoms, 5×5×5 k-mesh, 10×10×10 k-mesh for the density of states, spin-polarised): 18 min on 16 vCPUs (Intel Xeon)."]}}